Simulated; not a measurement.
{"formula": "Ni31Si12", "space_group": "P321", "property": "the elastic constants, and the bulk, shear and Young's moduli", "method": {"name": "small strains, starting from the crystal as relaxed in revPBE+D3", "program": "our DFT code", "run_in": "revPBE+D3", "as_run": ["Our DFT code strained the relaxed crystal, in revPBE+D3."], "in_general": "The cell is strained slightly along each independent direction, its atoms are relaxed, and the elastic constants are read from the stresses, in the ground state's own method and magnetic order. The moduli are Hill's means for a dense polycrystal at 0 K. They say how a perfect crystal gives at first, and nothing of when it yields or breaks. Our DFT code, VASP or ABINIT gives the forces and stresses, and our own scripts fit the constants to them. Outside our DFT code they also relax the atoms, and they correct VASP's stress for its cutoff."}, "notes": ["Our DFT code strained the relaxed crystal, in revPBE+D3."], "values": {"bulk_modulus_in_GPa": 228, "shear_modulus_in_GPa": 83, "Young's_modulus_in_GPa": 223}, "structure": {"cell": {"a": 6.561, "c": 12.057}, "sites": [["Ni", "1a", 0, 0, 0], ["Ni", "2c", 0, 0, 0.4023], ["Ni", "2d", "1/3", "2/3", 0.0656], ["Ni", "2d", "1/3", "2/3", 0.5721], ["Ni", "6g", 0.0346, 0.3583, 0.1948], ["Ni", "6g", 0.0376, 0.7024, 0.6976], ["Ni", "6g", 0.059, 0.6918, 0.9032], ["Ni", "6g", 0.0755, 0.4091, 0.4042], ["Si", "2c", 0, 0, 0.2056], ["Si", "2d", "1/3", "2/3", 0.2745], ["Si", "2d", "1/3", "2/3", 0.7768], ["Si", "3e", 0.3503, 0, 0], ["Si", "3f", 0.6821, 0, 0.5]], "relaxed_in": "revPBE+D3", "starting_structure": "a measured one from the Crystallography Open Database"}, "notes_on_the_results": {"notes": ["Elastic constants in GPa (atoms relaxed under strains of about 2%, x along a and y in the plane of a and b): C₁₁ = 356, C₁₂ = 182, C₁₃ = 157, C₃₃ = 352, C₄₄ = 72.1, C₁₄ = −2.1.", "A polycrystal, by Hill's mean: bulk modulus 228 GPa, shear modulus 83.3 GPa, Young's modulus 223 GPa, Poisson's ratio 0.34."]}, "run_times": {"this_calculation": ["Our DFT code, revPBE+D3 relaxation in a fixed cell for the elastic constants, 4 runs (43 atoms, 600 k-points): from 43 min to 80 min (both of those: 5 steps) on 16 vCPUs, summing to 3.9 h."]}}